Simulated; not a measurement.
{"formula": "KNa2IrBr6", "space_group": "R3", "property": "refractive index and optical absorption", "method": {"name": "r²SCAN+rVV10 by independent particles, moved to HSE06's gap, without excitons, local fields, phonons or spin–orbit coupling", "program": "dft", "known_error": "In our tests on 54 crystals with direct gaps over 1.2 eV, it missed the refractive index measured below the gap by 3% on average, while Abbe numbers were about a quarter too high, and absorption near the edge was often only half the measured."}, "notes": ["If p, d or f levels of Ir form a band edge, spin–orbit coupling mixes them, which can brighten a weak or forbidden transition, though not one that parity forbids.", "If this gap lies between the filled and the empty d levels of Ir, excitations within that shell can absorb light far below it.", "The onsets share the error of HSE06's gap. In our tests on nine compounds of Pd, Pt or Ir without moments, none an oxide, fluoride or chloride, HSE06 missed the measured gap by 0.3 eV on average, either way.", "Coordinates of k are in the reciprocal axes of the conventional cell.", "The remaining notes are on the crystal's structure and ground state.", "In our tests on compounds of Rh, Ir, Pd, Pt or Au with oxygen or a halogen, the gap in r²SCAN+rVV10 was typically 30 to 50% narrower than HSE06's, which may itself be too wide.", "With spin–orbit coupling a gap in r²SCAN+rVV10 is usually too narrow, so it needn't be nearer the real one than the gap without."], "caution": "Some of these results are doubtful; see the notes after them.", "values": {"refractive_index_at_long_wavelengths": 1.87, "electronic_permittivity": 3.5, "refractive_index_at_589_nm": 1.93, "refractive_index_at_589_nm_by_polarisation": {"across c": 1.92, "along c": 1.94}, "birefringence_at_long_wavelengths": 0.01, "birefringence_at_589_nm": 0.015, "abbe_number": 19, "onset_of_direct_absorption_at_1_per_μm_eV": 3.4, "onset_above_band_gap_eV": 0.04, "onset_of_direct_absorption_at_10_per_μm_eV": 3.57, "direct_absorption_at_589_nm_per_μm": 0, "efficiency_of_an_ideal_solar_cell_0.5_μm_thick_by_direct_absorption_percent": 1.7}, "structure": {"cell": {"a": 7.203, "c": 19.477}, "sites": [["K", "3a", 0, 0, 0], ["Na", "3a", 0, 0, 0.1879], ["Na", "3a", 0, 0, 0.7055], ["Ir", "3a", 0, 0, 0.513], ["Br", "9b", 0.0478, 0.3763, 0.1063], ["Br", "9b", 0.0659, 0.6858, 0.2562]], "relaxed_in": "r²SCAN+rVV10", "starting_structure": "a calculated one from the Alexandria database"}, "ground_state": {"method": "r²SCAN+rVV10", "program": "dft", "energy_above_hull_meV_per_atom": 75, "magnetic_order": "none"}, "notes_on_the_results": {"notes": ["Every transition is moved up by 1.09 eV, which makes the least direct gap 3.36 eV, as in HSE06. That is also its band gap.", "The transition across r²SCAN+rVV10's least direct gap, at the zone-boundary point k = (0, 0.5, 1), is forbidden or nearly so: its Kane energy 2|p|²/m is under 0.01 eV. No transition at that point up to 3.0 eV higher has a mean Kane energy of 1 eV.", "The polarisations' onsets lie close together: their spread, from where one reaches 1 per μm to where all do, is 0.05 eV.", "Up to 10 eV, the mean ε₂, smoothed by 0.1 eV, has peaks of 1.2 at 3.7 eV, 4.7 at 5.1 eV, 8.4 at 6.7 eV and 5.7 at 9.7 eV.", "Spin–orbit coupling, which is left out, narrows the least direct gap by 0.16 eV, and may move the onsets by as much."]}, "run_times": {"this_property": ["HSE06 single point with band energies (10 atoms, 50 k-points, bands at 2 k-points): 71 s on 16 vCPUs (Intel Xeon).", "r²SCAN+rVV10 single point with independent-particle optics (10 atoms, 4×4×4 k-mesh, 100 bands, k·p interpolation between the k-points): 81 s on 4 vCPUs (Intel Xeon).", "r²SCAN+rVV10 single point with independent-particle optics (10 atoms, 4×4×4 k-mesh, 1 k-point for the optics, 25 empty bands): 75 s on 4 vCPUs (Intel Xeon).", "Together these used 29 vCPU-minutes."]}}